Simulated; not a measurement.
{"series": "Ions by the loss of NtBu from M(NtBu)F, in the gas", "what_changes": "the central atom, M", "about": "These values are gathered from the members' own records, and the series may have further members that aren't given here. A pair of members is compared in the methods that have both. The methods disagree on it if two put it in opposite orders, each by more than any stated margin, and it's otherwise too close to tell if one is within that margin. Signs are counted likewise. A percentage is null where the mean size is within the margin. Agreement between methods doesn't show that they're right.", "quantities": [{"quantity": "the threshold at 0 K of dissociative attachment, with the electron on what is lost, in eV", "methods_and_checks": ["A threshold is the least energy that an electron has to bring for the parts at rest, with no barrier or resonance calculated, and a negative one means that the step gives out energy. Single points in PySCF, in a triple-zeta basis with diffuse functions (quadruple zeta for CCSD(T)), on ωB97X-D3(BJ) structures, with a shared spin–orbit shift and, unless the value is vertical, zero-point energy. A member may never have been made. Each ion has the lowest form that any start reached. Other isomers weren't searched for, and may lie lower. Thresholds of attachment aren't checked against measurements."], "members": [{"member": "e⁻ + Nb(NtBu)F → NbF + NtBu⁻", "note": "ωB97M-V is 0.39 eV from CCSD(T) for this value, so the main value is unsure.", "ωB97M-V": 4.94, "PBE0-D3(BJ)": 5.0, "r²SCAN-D4": 4.95, "B2GP-PLYP-D3(BJ)": 5.49, "CCSD(T)": 5.33}, {"member": "e⁻ + Ta(NtBu)F → TaF + NtBu⁻", "note": "In ωB97M-V, Ta(NtBu)F is a mixture of spins (⟨S²⟩ is 0.31, against 0.00 for a pure singlet), and no energy is corrected for that. In the reference determinant of CCSD(T), TaF is a mixture of spins (⟨S²⟩ is 2.16, against 2.00 for a pure triplet), which makes CCSD(T) and B2GP-PLYP-D3(BJ) less sure.", "ωB97M-V": 5.47, "PBE0-D3(BJ)": 5.72, "r²SCAN-D4": 5.81, "B2GP-PLYP-D3(BJ)": 5.99, "CCSD(T)": 5.68}, {"member": "e⁻ + Mo(NtBu)F → MoF + NtBu⁻", "note": "ωB97M-V is 0.43 eV from CCSD(T) for this value, so the main value is unsure.", "ωB97M-V": 4.39, "PBE0-D3(BJ)": 4.47, "r²SCAN-D4": 4.42, "B2GP-PLYP-D3(BJ)": 4.89, "CCSD(T)": 4.82}], "agreement": {"margin": 0.05, "all methods": {"on_each_member's_sign": {"agree": 3, "disagree": 0}, "on_each_pair's_order": {"agree": 3, "disagree": 0}}, "PBE0-D3(BJ) against ωB97M-V": {"on_each_member's_sign": {"agree": 3, "disagree": 0}, "on_each_pair's_order": {"agree": 3, "disagree": 0}, "mean_difference": 0.13, "mean_absolute_difference_as_percent_of_the_mean_size": 2.6, "mean_absolute_difference_in_changes_between_members_as_percent_of_their_mean_size": 17.6}, "r²SCAN-D4 against ωB97M-V": {"on_each_member's_sign": {"agree": 3, "disagree": 0}, "on_each_pair's_order": {"agree": 3, "disagree": 0}, "mean_difference": 0.127, "mean_absolute_difference_as_percent_of_the_mean_size": 2.6, "mean_absolute_difference_in_changes_between_members_as_percent_of_their_mean_size": 30.6}, "B2GP-PLYP-D3(BJ) against ωB97M-V": {"on_each_member's_sign": {"agree": 3, "disagree": 0}, "on_each_pair's_order": {"agree": 3, "disagree": 0}, "mean_difference": 0.523, "mean_absolute_difference_as_percent_of_the_mean_size": 10.6, "mean_absolute_difference_in_changes_between_members_as_percent_of_their_mean_size": 4.6}, "CCSD(T) against ωB97M-V": {"on_each_member's_sign": {"agree": 3, "disagree": 0}, "on_each_pair's_order": {"agree": 3, "disagree": 0}, "mean_difference": 0.343, "mean_absolute_difference_as_percent_of_the_mean_size": 7.0, "mean_absolute_difference_in_changes_between_members_as_percent_of_their_mean_size": 20.4}}}, {"quantity": "the threshold at 0 K of dissociative ionisation, in eV", "methods_and_checks": ["A threshold is the least energy that an electron has to bring for the parts at rest, with no barrier or resonance calculated, and a negative one means that the step gives out energy. Single points in PySCF, in a triple-zeta basis with diffuse functions (quadruple zeta for CCSD(T)), on ωB97X-D3(BJ) structures, with a shared spin–orbit shift and, unless the value is vertical, zero-point energy. A member may never have been made. Each ion has the lowest form that any start reached. Other isomers weren't searched for, and may lie lower. The check that follows covers only the members that are marked as within it. On 16 measured thresholds of dissociative ionisation (of halomethanes, three hydrides and three carbonyls), ωB97M-V is off by a mean of 0.25 eV (2.1%), which passes the limit of 3% that was set beforehand, as do its trends."], "members": [{"member": "e⁻ + Nb(NtBu)F → NbF⁺ + NtBu + 2 e⁻", "note": "ωB97M-V is 0.62 eV from CCSD(T) for this value, so the main value is unsure. CCSD(T) is unsure, since its triples move it by 0.64 eV for this value. Its own record has more doubts.", "ωB97M-V": 12.42, "PBE0-D3(BJ)": 12.58, "r²SCAN-D4": 12.65, "B2GP-PLYP-D3(BJ)": 13.02, "CCSD(T)": 13.04}, {"member": "e⁻ + Ta(NtBu)F → TaF⁺ + NtBu + 2 e⁻", "note": "CCSD(T) is unsure, since its triples move it by 0.60 eV for this value. In ωB97M-V, Ta(NtBu)F is a mixture of spins (⟨S²⟩ is 0.31, against 0.00 for a pure singlet), and no energy is corrected for that.", "ωB97M-V": 13.49, "PBE0-D3(BJ)": 13.37, "r²SCAN-D4": 13.42, "B2GP-PLYP-D3(BJ)": 13.81, "CCSD(T)": 13.72}, {"member": "e⁻ + Mo(NtBu)F → MoF⁺ + NtBu + 2 e⁻", "note": "ωB97M-V is 0.63 eV from CCSD(T) for this value, so the main value is unsure. CCSD(T) is unsure, since its triples move it by 0.68 eV for this value.", "ωB97M-V": 12.53, "PBE0-D3(BJ)": 12.72, "r²SCAN-D4": 12.97, "B2GP-PLYP-D3(BJ)": 13.03, "CCSD(T)": 13.16}], "agreement": {"margin": 0.05, "all methods": {"on_each_member's_sign": {"agree": 3, "disagree": 0}, "on_each_pair's_order": {"agree": 2, "disagree": 0, "too_close_to_tell": 1}}, "PBE0-D3(BJ) against ωB97M-V": {"on_each_member's_sign": {"agree": 3, "disagree": 0}, "on_each_pair's_order": {"agree": 3, "disagree": 0}, "mean_difference": 0.0767, "mean_absolute_difference_as_percent_of_the_mean_size": 1.2, "mean_absolute_difference_in_changes_between_members_as_percent_of_their_mean_size": 29.0}, "r²SCAN-D4 against ωB97M-V": {"on_each_member's_sign": {"agree": 3, "disagree": 0}, "on_each_pair's_order": {"agree": 3, "disagree": 0}, "mean_difference": 0.2, "mean_absolute_difference_as_percent_of_the_mean_size": 1.9, "mean_absolute_difference_in_changes_between_members_as_percent_of_their_mean_size": 47.7}, "B2GP-PLYP-D3(BJ) against ωB97M-V": {"on_each_member's_sign": {"agree": 3, "disagree": 0}, "on_each_pair's_order": {"agree": 2, "disagree": 0, "too_close_to_tell": 1}, "mean_difference": 0.473, "mean_absolute_difference_as_percent_of_the_mean_size": 3.7, "mean_absolute_difference_in_changes_between_members_as_percent_of_their_mean_size": 26.2}, "CCSD(T) against ωB97M-V": {"on_each_member's_sign": {"agree": 3, "disagree": 0}, "on_each_pair's_order": {"agree": 3, "disagree": 0}, "mean_difference": 0.493, "mean_absolute_difference_as_percent_of_the_mean_size": 3.9, "mean_absolute_difference_in_changes_between_members_as_percent_of_their_mean_size": 37.4}}}, {"quantity": "the threshold at 0 K of dissociative attachment, with the electron on what remains, in eV", "methods_and_checks": ["A threshold is the least energy that an electron has to bring for the parts at rest, with no barrier or resonance calculated, and a negative one means that the step gives out energy. Single points in PySCF, in a triple-zeta basis with diffuse functions (quadruple zeta for CCSD(T)), on ωB97X-D3(BJ) structures, with a shared spin–orbit shift and, unless the value is vertical, zero-point energy. A member may never have been made. Each ion has the lowest form that any start reached. Other isomers weren't searched for, and may lie lower. Thresholds of attachment aren't checked against measurements."], "members": [{"member": "e⁻ + Nb(NtBu)F → NbF⁻ + NtBu", "note": "The methods disagree on the spin of NbF⁻: the sextet is lower in r²SCAN-D4, by up to 0.13 eV. The relaxed NbF⁻ is taken as the quartet in every method.", "ωB97M-V": 4.29, "PBE0-D3(BJ)": 4.47, "r²SCAN-D4": 4.55, "B2GP-PLYP-D3(BJ)": 4.87, "CCSD(T)": 4.6}, {"member": "e⁻ + Ta(NtBu)F → TaF⁻ + NtBu", "note": "In ωB97M-V, Ta(NtBu)F is a mixture of spins (⟨S²⟩ is 0.31, against 0.00 for a pure singlet), and no energy is corrected for that.", "ωB97M-V": 5.2, "PBE0-D3(BJ)": 5.23, "r²SCAN-D4": 5.3, "B2GP-PLYP-D3(BJ)": 5.69, "CCSD(T)": 5.44}, {"member": "e⁻ + Mo(NtBu)F → MoF⁻ + NtBu", "note": "The methods disagree on the spin of MoF⁻: the septet is lower in r²SCAN-D4, by up to 0.07 eV. The relaxed MoF⁻ is taken as the quintet in every method. ωB97M-V is 0.42 eV from CCSD(T) for this value, so the main value is unsure.", "ωB97M-V": 3.79, "PBE0-D3(BJ)": 4.03, "r²SCAN-D4": 4.1, "B2GP-PLYP-D3(BJ)": 4.34, "CCSD(T)": 4.21}], "agreement": {"margin": 0.05, "all methods": {"on_each_member's_sign": {"agree": 3, "disagree": 0}, "on_each_pair's_order": {"agree": 3, "disagree": 0}}, "PBE0-D3(BJ) against ωB97M-V": {"on_each_member's_sign": {"agree": 3, "disagree": 0}, "on_each_pair's_order": {"agree": 3, "disagree": 0}, "mean_difference": 0.15, "mean_absolute_difference_as_percent_of_the_mean_size": 3.4, "mean_absolute_difference_in_changes_between_members_as_percent_of_their_mean_size": 14.9}, "r²SCAN-D4 against ωB97M-V": {"on_each_member's_sign": {"agree": 3, "disagree": 0}, "on_each_pair's_order": {"agree": 3, "disagree": 0}, "mean_difference": 0.223, "mean_absolute_difference_as_percent_of_the_mean_size": 5.0, "mean_absolute_difference_in_changes_between_members_as_percent_of_their_mean_size": 14.9}, "B2GP-PLYP-D3(BJ) against ωB97M-V": {"on_each_member's_sign": {"agree": 3, "disagree": 0}, "on_each_pair's_order": {"agree": 3, "disagree": 0}, "mean_difference": 0.54, "mean_absolute_difference_as_percent_of_the_mean_size": 12.2, "mean_absolute_difference_in_changes_between_members_as_percent_of_their_mean_size": 6.4}, "CCSD(T) against ωB97M-V": {"on_each_member's_sign": {"agree": 3, "disagree": 0}, "on_each_pair's_order": {"agree": 3, "disagree": 0}, "mean_difference": 0.323, "mean_absolute_difference_as_percent_of_the_mean_size": 7.3, "mean_absolute_difference_in_changes_between_members_as_percent_of_their_mean_size": 12.8}}}]}